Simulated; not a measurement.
{"material": "amorphous SiO₂/largely crystalline HfO₂ with an oxide layer of Th, at 3.6×10¹⁴ cations/cm²", "family": "thinner and thicker dipole layers between amorphous silica and largely crystalline hafnia", "design": {"dopant": "Th", "codopant": null, "share": 50, "cations": 4}, "added_cations_1e14_per_cm2": {"Th": 3.63}, "method": "Learned potentials made this structure. NEP89 quenched the two films, and PET-MAD relaxed them, and then, with every mass set to 25 u, melted the middle of the stack at 5000 K, held it at 3200 K for 4.5 ps, cooled it to 1400 K in 9 ps and then to 100 K, and relaxed it. r²SCAN at 500 eV (PAW, Γ point, dipole correction) then relaxed it for up to 12 steps, towards 0.12 eV/Å. Atoms tagged 0 stayed where the potentials put them, and those tagged 2 moved as one body. The undoped stacks' and crystalline oxides' values were calculated beforehand in the DFT code, with the same PAW files. A threshold shift is the vacuum step of a blank, which is the same stack with a layer of HfO₂, less this stack's. The blank's layer has as many cations as this one. What HSE06 adds to the blank is taken from a blank with eight. No cell was tested for whether bonds still join the silica to the hafnia.", "check_against_measurements": "At this dose the method failed its check. With La, Al and Y, mean shifts from the blank were 0.165 V off, where predicting no shift gives 0.166, though the three came out in the measured order. From the stack with no layer, which wasn't the check's zero, they were 0.05 V off. The measured values were interpolated or scaled from other doses, and the other elements and quantities are unchecked at this one. No measured shift was compared for Th.", "limits": "There is no silicon channel, gate metal or fixed charge, and the layer was put at the interface by hand. The potentials have no explicit long-range electrostatics. PET-MAD's energies favour large dipoles more than r²SCAN's do, so it probably exaggerates differences between layers. The slab's free faces can set its gap. The melt's height is fixed by an assumed volume for each oxide, which the added thickness mostly repeats.", "note": "This is one small glass. Its step scatters from glass to glass by 0.6 to 1.2 V, depending on the layer, so only the mean of many is a prediction. A state's shares are as the DFT code divides it among the atoms, and another division would give other shares.", "zero_of_the_shifts": "The blank only adds HfO₂ to HfO₂, which should shift nothing, yet its vacuum step lies 0.21 ± 0.05 V from that of the stack with no layer, for an unknown cause. So the zero of these shifts is unsure by about that much, and those from the blank were mostly more negative than the measured ones.", "threshold_shift_of_all_cells_V": {"mean": -0.391, "standard_error": 0.071, "cells": 128, "mean_from_the_stack_with_no_layer": -0.178}, "r2SCAN": {"vacuum_step_hafnia_less_silica_eV": -0.463, "slab_gap_eV": 3.836, "highest_filled_state_shares": {"Si": 0.0, "O": 0.96, "Hf": 0.04, "Th": 0.0}, "lowest_empty_state_shares": {"Si": 0.06, "O": 0.54, "Hf": 0.14, "Th": 0.26}, "threshold_shift_V": -1.124, "largest_force_left_eV_per_angstrom": 0.299, "dopants": {"Th": {"effective_coordination_number": 5.19, "oxygen_bond_angstrom": 2.314, "share_of_its_oxygens_on_Si": 0.7, "share_of_its_oxygens_on_Hf": 0.4}}, "Si_O_Si_bridges": 38, "oxygens_on_one_Si": 19, "O_O_bonds": 0}, "structure_from_the_learned_potentials": {"cell_angstrom": [10.5, 10.5, 28.0], "elements": "Si Si Si Si O Si O O O O O O O O Si O Si O O O O Si Si O Si O Si Si O Si O Si O O Si O O Si Si O Si O O O Si O Si O O O O O O O O Si O O O Si O O O O O O Si O O O Si O O O O Hf Hf Hf O O Hf O Hf O Hf O O Hf O O Hf Hf O O Hf Hf O O Hf Hf O O O O Hf O O Hf O Hf O O Hf O O O O O O O Hf O O O O Hf Hf O O O O O Hf Hf O O O O O O O O Hf Hf Th O O O Th O O Th O O Th O", "tags": "101101010100101010011001100100000010100100011100110111110010110101011110122222222111122111122121111111221112212121212212111211212211122212122222111111111111", "positions_angstrom": [[1.47, 2.979, 13.977], [0.029, 0.477, 6.153], [5.415, 1.211, 10.945], [9.088, 6.939, 13.95], [0.359, 4.674, 5.514], [8.205, 2.602, 11.201], [9.82, 3.483, 7.536], [9.442, 1.461, 11.164], [0.684, 6.24, 7.723], [6.606, 10.204, 14.251], [0.181, 1.954, 5.501], [3.672, 9.9, 7.805], [0.385, 6.867, 10.22], [10.15, 7.222, 5.525], [4.634, 3.86, 9.428], [7.643, 7.976, 5.602], [10.453, 5.782, 9.1], [6.54, 6.491, 7.401], [8.519, 3.264, 5.233], [5.121, 10.474, 9.958], [0.983, 8.731, 11.901], [5.299, 6.483, 8.412], [2.772, 0.63, 7.204], [5.954, 4.509, 16.64], [8.099, 9.743, 13.922], [7.267, 3.893, 7.455], [9.726, 9.904, 8.674], [0.549, 7.158, 11.811], [4.418, 3.445, 7.904], [9.18, 8.419, 6.029], [9.658, 9.838, 5.353], [4.358, 3.107, 6.334], [4.987, 6.878, 5.322], [2.139, 1.494, 8.432], [5.472, 3.747, 15.279], [1.559, 10.446, 6.361], [2.491, 3.581, 12.872], [0.732, 6.16, 6.093], [6.57, 6.749, 5.812], [5.127, 7.965, 9.086], [3.713, 6.039, 5.985], [9.44, 8.628, 7.648], [3.912, 6.239, 7.589], [5.385, 2.642, 10.184], [4.225, 9.315, 9.225], [1.676, 6.32, 12.668], [8.556, 4.02, 8.41], [9.779, 0.637, 7.597], [1.852, 1.503, 14.565], [1.19, 4.149, 15.185], [2.232, 6.563, 5.592], [9.559, 6.908, 12.396], [5.435, 5.301, 9.547], [8.352, 9.668, 12.29], [8.208, 3.227, 9.75], [8.433, 0.153, 11.084], [7.074, 5.351, 5.162], [8.817, 5.601, 8.733], [7.91, 3.427, 12.47], [9.993, 3.36, 5.924], [0.428, 4.353, 9.742], [4.755, 1.182, 12.37], [3.708, 4.437, 5.637], [0.546, 9.804, 9.551], [3.584, 1.677, 6.245], [8.337, 5.6, 14.375], [7.146, 3.866, 5.83], [3.3, 4.094, 10.306], [2.972, 8.947, 10.188], [8.445, 9.964, 9.657], [1.641, 9.677, 10.763], [5.812, 2.971, 5.6], [1.42, 6.142, 16.918], [0.669, 6.561, 22.785], [7.672, 6.561, 22.778], [4.172, 10.442, 21.308], [5.921, 2.607, 22.408], [7.671, 10.444, 21.309], [5.921, 4.077, 21.015], [9.424, 6.606, 20.822], [9.42, 2.606, 22.415], [5.12, 7.246, 12.889], [5.172, 7.594, 14.859], [8.092, 8.168, 14.299], [0.379, 0.557, 15.674], [5.922, 6.605, 20.822], [9.422, 4.078, 21.024], [5.954, 0.963, 18.665], [1.938, 0.656, 11.297], [5.399, 4.708, 13.978], [7.96, 6.274, 17.278], [7.672, 5.192, 21.305], [7.667, 3.754, 22.835], [4.285, 5.357, 19.158], [0.672, 5.194, 21.311], [0.285, 8.813, 17.932], [6.421, 7.146, 16.306], [10.443, 7.203, 14.783], [2.468, 6.11, 18.704], [9.372, 1.249, 18.635], [4.129, 2.884, 15.41], [9.327, 0.151, 14.467], [2.418, 1.358, 20.825], [2.42, 9.33, 21.024], [2.574, 2.176, 18.828], [3.521, 6.395, 14.793], [4.046, 9.116, 15.478], [0.669, 10.444, 21.311], [5.923, 1.354, 20.825], [5.884, 4.119, 18.593], [2.418, 6.609, 20.827], [4.096, 10.473, 19.159], [4.171, 5.193, 21.306], [7.277, 2.52, 18.386], [4.173, 6.559, 22.781], [0.688, 5.331, 19.178], [9.42, 9.329, 21.019], [4.172, 3.752, 22.833], [4.591, 2.568, 18.83], [5.922, 9.327, 21.018], [1.566, 6.129, 14.987], [10.076, 2.289, 16.474], [7.414, 5.382, 18.972], [0.671, 1.312, 22.786], [9.178, 4.779, 16.715], [0.478, 4.105, 17.458], [2.421, 2.606, 22.411], [0.464, 2.6, 18.852], [7.67, 9.003, 22.836], [0.668, 9.004, 22.836], [6.597, 2.561, 14.97], [0.451, 10.379, 19.219], [3.344, 9.758, 17.367], [2.42, 7.857, 22.412], [4.172, 9.001, 22.835], [0.671, 3.754, 22.838], [2.464, 3.939, 17.876], [7.671, 1.312, 22.784], [10.466, 2.864, 13.379], [4.17, 1.31, 22.78], [2.421, 4.079, 21.022], [9.421, 1.358, 20.828], [5.922, 7.855, 22.408], [9.42, 7.856, 22.408], [3.963, 5.471, 12.509], [7.716, 0.087, 19.174], [7.122, 1.213, 11.13], [9.27, 7.594, 17.776], [8.71, 3.438, 14.671], [9.629, 10.349, 17.18], [5.187, 0.36, 16.906], [4.731, 0.884, 14.652], [2.342, 0.98, 17.264], [1.355, 9.365, 16.299], [1.541, 2.584, 10.338], [2.396, 8.158, 18.334]]}, "structure_after_r2SCAN": {"cell_angstrom": [10.5, 10.5, 28.0], "elements": "Si Si Si Si O Si O O O O O O O O Si O Si O O O O Si Si O Si O Si Si O Si O Si O O Si O O Si Si O Si O O O Si O Si O O O O O O O O Si O O O Si O O O O O O Si O O O Si O O O O Hf Hf Hf O O Hf O Hf O Hf O O Hf O O Hf Hf O O Hf Hf O O Hf Hf O O O O Hf O O Hf O Hf O O Hf O O O O O O O Hf O O O O Hf Hf O O O O O Hf Hf O O O O O O O O Hf Hf Th O O O Th O O Th O O Th O", "tags": "101101010100101010011001100100000010100100011100110111110010110101011110122222222111122111122121111111221112212121212212111211212211122212122222111111111111", "positions_angstrom": [[1.074, 2.906, 13.748], [0.029, 0.477, 6.153], [5.29, 1.201, 10.925], [8.878, 6.939, 13.794], [0.359, 4.674, 5.514], [8.099, 2.451, 11.12], [9.82, 3.483, 7.536], [9.262, 1.25, 11.241], [0.684, 6.24, 7.723], [5.981, 9.736, 14.337], [0.181, 1.954, 5.501], [3.672, 9.9, 7.805], [0.325, 6.959, 10.163], [10.15, 7.222, 5.525], [4.557, 3.9, 9.423], [7.643, 7.976, 5.602], [10.439, 5.808, 9.1], [6.54, 6.491, 7.401], [8.519, 3.264, 5.233], [4.963, 10.454, 9.98], [0.946, 8.758, 11.902], [5.299, 6.483, 8.412], [2.772, 0.63, 7.204], [5.43, 4.379, 16.66], [7.544, 9.617, 13.892], [7.267, 3.893, 7.455], [9.726, 9.904, 8.674], [0.412, 7.217, 11.763], [4.418, 3.445, 7.904], [9.18, 8.419, 6.029], [9.658, 9.838, 5.353], [4.358, 3.107, 6.334], [4.987, 6.878, 5.322], [2.139, 1.494, 8.432], [5.052, 3.628, 15.258], [1.559, 10.446, 6.361], [2.15, 3.316, 12.576], [0.732, 6.16, 6.093], [6.57, 6.749, 5.812], [5.116, 7.963, 9.079], [3.713, 6.039, 5.985], [9.44, 8.628, 7.648], [3.912, 6.239, 7.589], [5.194, 2.648, 10.219], [4.158, 9.27, 9.219], [1.444, 6.266, 12.615], [8.556, 4.02, 8.41], [9.779, 0.637, 7.597], [1.389, 1.418, 14.396], [0.997, 4.147, 14.838], [2.232, 6.563, 5.592], [9.374, 7.127, 12.252], [5.44, 5.288, 9.523], [7.698, 9.598, 12.245], [8.314, 3.134, 9.712], [8.197, 0.002, 11.06], [7.074, 5.351, 5.162], [8.817, 5.601, 8.733], [7.496, 3.245, 12.303], [9.993, 3.36, 5.924], [0.393, 4.407, 9.77], [4.764, 1.146, 12.404], [3.708, 4.437, 5.637], [0.552, 9.857, 9.532], [3.584, 1.677, 6.245], [8.19, 5.522, 13.981], [7.146, 3.866, 5.83], [3.207, 4.209, 10.24], [2.895, 8.85, 10.14], [8.448, 9.801, 9.662], [1.626, 9.668, 10.748], [5.812, 2.971, 5.6], [0.856, 5.877, 16.83], [-0.087, 6.274, 22.74], [6.916, 6.274, 22.733], [3.416, 10.155, 21.262], [5.165, 2.319, 22.363], [6.916, 10.157, 21.264], [5.165, 3.79, 20.97], [8.668, 6.318, 20.777], [8.665, 2.319, 22.369], [4.831, 7.211, 12.838], [4.86, 7.763, 14.754], [7.837, 8.083, 14.282], [-0.172, 0.569, 15.525], [5.167, 6.318, 20.777], [8.666, 3.79, 20.978], [5.205, 0.726, 18.634], [2.003, 0.622, 11.283], [5.161, 4.582, 13.953], [7.307, 6.127, 17.343], [6.916, 4.905, 21.26], [6.912, 3.467, 22.79], [3.552, 5.124, 19.099], [-0.084, 4.907, 21.265], [-0.403, 8.774, 17.762], [5.937, 7.057, 16.226], [10.207, 7.17, 14.665], [1.749, 5.946, 18.663], [8.54, 1.08, 18.683], [3.646, 2.851, 15.304], [8.662, 0.195, 14.368], [1.662, 1.07, 20.78], [1.664, 9.043, 20.979], [1.815, 1.998, 18.794], [3.252, 6.383, 14.74], [3.43, 9.075, 15.355], [-0.086, 10.157, 21.265], [5.167, 1.067, 20.78], [5.171, 3.908, 18.581], [1.662, 6.321, 20.782], [3.403, 10.178, 19.074], [3.416, 4.906, 21.261], [6.606, 2.271, 18.435], [3.417, 6.272, 22.735], [-0.019, 5.131, 19.118], [8.664, 9.041, 20.974], [3.416, 3.464, 22.788], [3.861, 2.344, 18.799], [5.166, 9.039, 20.973], [1.303, 6.08, 14.933], [9.708, 2.417, 16.037], [6.723, 5.135, 18.991], [-0.085, 1.024, 22.74], [8.517, 4.738, 16.596], [-0.196, 3.987, 17.353], [1.665, 2.319, 22.365], [-0.351, 2.403, 18.674], [6.914, 8.716, 22.79], [-0.088, 8.717, 22.791], [6.128, 2.397, 14.996], [-0.317, 10.157, 19.189], [2.645, 9.609, 17.23], [1.664, 7.569, 22.367], [3.416, 8.714, 22.789], [-0.084, 3.467, 22.793], [1.748, 3.721, 17.849], [6.916, 1.024, 22.739], [10.071, 2.88, 13.148], [3.415, 1.022, 22.734], [1.666, 3.792, 20.976], [8.665, 1.07, 20.783], [5.166, 7.568, 22.363], [8.664, 7.568, 22.363], [3.715, 5.418, 12.534], [6.959, -0.204, 19.113], [6.981, 1.144, 10.848], [8.634, 7.494, 17.701], [8.221, 3.397, 14.457], [9.036, 10.456, 17.054], [4.49, 0.287, 16.825], [4.158, 0.822, 14.598], [1.662, 0.856, 17.2], [0.716, 9.331, 16.147], [1.498, 2.589, 10.346], [1.634, 8.008, 18.187]]}, "run_times": ["melt and quench of 2 cells with the learned potential PET-MAD, 64 runs (156 atoms): 2,173 to 4,870 s each on 4 vCPUs (AMD EPYC, Intel Xeon).", "r²SCAN relaxation, 128 runs (156 atoms): 116 to 802 s each on 16 vCPUs (AMD EPYC, Intel Xeon).", "HSE06 single point, 4 runs (156 atoms): 356 to 681 s each on 16 vCPUs (AMD EPYC, Intel Xeon)."]}